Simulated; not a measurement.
{"material": "amorphous SiO₂/largely crystalline HfO₂ with an oxide layer of 75% Ac and 25% Lu", "family": "dipole layers between amorphous silica and largely crystalline hafnia", "design": {"dopant": "Ac", "codopant": "Lu", "share": 25}, "added_cations_1e14_per_cm2": {"Ac": 5.44, "Lu": 1.81}, "method": "Learned potentials made this structure. NEP89 quenched the two films, and PET-MAD relaxed them, and then, with every mass set to 25 u, melted the middle of the stack at 5000 K, held it at 3200 K for 4.5 ps, cooled it to 1400 K in 9 ps and then to 100 K, and relaxed it. r²SCAN at 500 eV (PAW, Γ point, dipole correction) then relaxed it for up to 12 steps, towards 0.12 eV/Å. Atoms tagged 0 stayed where the potentials put them, and those tagged 2 moved as one body. The undoped stacks' and crystalline oxides' values were calculated beforehand in the DFT code, with the same PAW files. A threshold shift is the vacuum step of a blank, which is the same stack with a layer of HfO₂, less this stack's.", "check_against_measurements": "This method missed its check: for six elements, differences between mean shifts were 0.32 V off, where 0.25 was allowed and predicting no change gives 0.44. That supports a large change's direction, and not its size. The other quantities are unchecked. No measured shift was compared for Ac. No measured shift was compared for Lu.", "limits": "There is no silicon channel, gate metal or fixed charge, and the layer was put at the interface by hand. The potentials have no explicit long-range electrostatics. PET-MAD's energies favour large dipoles more than r²SCAN's do, so it probably exaggerates differences between layers. The slab's free faces can set its gap. The melt's height is fixed by an assumed volume for each oxide, which the added thickness mostly repeats.", "note": "This is one small glass. Its step scatters from glass to glass by 0.6 to 1.2 V, depending on the layer, so only the mean of many is a prediction. A state's shares are as the DFT code divides it among the atoms, and another division would give other shares.", "zero_of_the_shifts": "The blank only adds HfO₂ to HfO₂, which should shift nothing, yet its vacuum step lies 0.26 ± 0.05 V from that of the stack with no layer, for an unknown cause. So the zero of these shifts is unsure by about that much, and those from the blank were mostly more negative than the measured ones.", "threshold_shift_of_all_cells_V": {"mean": -0.499, "standard_error": 0.071, "cells": 128, "mean_from_the_stack_with_no_layer": -0.234}, "r2SCAN": {"vacuum_step_hafnia_less_silica_eV": -1.026, "slab_gap_eV": 4.05, "highest_filled_state_shares": {"O": 0.89, "Si": 0.01, "Hf": 0.01, "Ac": 0.07, "Lu": 0.02}, "lowest_empty_state_shares": {"O": 0.39, "Si": 0.0, "Hf": 0.61, "Ac": 0.0, "Lu": 0.0}, "threshold_shift_V": -0.264, "largest_force_left_eV_per_angstrom": 0.05, "dopants": {"Ac": {"effective_coordination_number": 5.77, "oxygen_bond_angstrom": 2.558, "share_of_its_oxygens_on_Si": 0.4, "share_of_its_oxygens_on_Hf": 0.56}, "Lu": {"effective_coordination_number": 5.29, "oxygen_bond_angstrom": 2.228, "share_of_its_oxygens_on_Si": 0.75, "share_of_its_oxygens_on_Hf": 0.17}}, "Si_O_Si_bridges": 42, "oxygens_on_one_Si": 12, "O_O_bonds": 0}, "structure_from_the_learned_potentials": {"cell_angstrom": [10.5, 10.5, 30.0], "elements": "O O O Si O Si Si Si Si O O O Si O O Si O O Si O Si O O Si O Si O Si O Si O O O O O Si O O Si O Si O O O O O O Si O O O O O O O Si O Si Si Si Si O Si O O O O O Si O O O O Hf O Hf Hf O O O O O O O O O Hf Hf O O O Hf O Hf O O O O Hf O Hf O O O Hf O Hf Hf O O O O Hf Hf Hf O Hf Hf O Hf O O O Hf Hf Hf O O O Hf O Hf O O O O O O O O Hf O O O O O O Ac O Ac O O O O Lu Lu O O Ac Ac Ac Ac O O", "tags": "10100111100101111100001100001000111111010101001000010001111010110101010022122122122221112121112222212211211121221221111211112212122111212111122211111111111111111111", "positions_angstrom": [[0.821, 4.294, 10.362], [8.64, 5.703, 7.68], [1.943, 9.758, 9.329], [5.654, 4.928, 6.87], [6.681, 10.021, 8.979], [5.455, 0.485, 8.94], [10.131, 6.998, 14.768], [3.693, 6.577, 11.117], [1.848, 4.939, 9.344], [6.353, 4.644, 8.316], [8.553, 8.902, 7.561], [9.254, 5.643, 14.785], [1.719, 0.686, 8.661], [8.482, 1.543, 10.645], [7.717, 6.56, 12.461], [9.901, 0.642, 10.642], [4.325, 9.823, 8.725], [8.687, 2.662, 15.222], [2.967, 1.622, 6.091], [2.766, 3.223, 5.78], [8.082, 9.222, 9.059], [2.188, 3.916, 8.149], [7.529, 7.975, 10.14], [1.31, 5.684, 13.118], [8.873, 7.211, 5.532], [7.969, 4.474, 8.526], [9.904, 9.843, 5.52], [2.728, 4.519, 6.734], [10.177, 10.441, 12.062], [0.227, 0.651, 6.061], [0.451, 7.987, 6.902], [4.494, 1.259, 5.598], [10.473, 4.891, 12.456], [9.37, 9.795, 9.812], [8.719, 4.678, 10.019], [3.163, 8.756, 9.125], [3.262, 5.49, 9.97], [5.299, 6.798, 11.497], [8.563, 2.838, 6.138], [0.747, 1.329, 9.93], [8.208, 5.837, 6.109], [5.585, 1.24, 10.36], [2.876, 1.287, 7.686], [6.709, 3.355, 11.396], [8.455, 3.114, 7.752], [5.592, 3.574, 6.004], [0.631, 7.183, 13.448], [9.53, 8.482, 6.348], [0.432, 0.506, 7.677], [6.58, 5.996, 6.062], [1.726, 0.815, 5.399], [2.71, 6.102, 12.34], [4.114, 5.325, 6.995], [0.811, 6.047, 8.688], [7.326, 1.817, 5.723], [6.794, 7.53, 11.565], [6.809, 1.103, 12.644], [7.878, 1.355, 15.772], [6.754, 10.245, 13.528], [1.43, 6.865, 7.436], [6.909, 1.806, 11.167], [1.761, 5.754, 6.285], [10.07, 5.283, 10.806], [10.139, 6.87, 10.886], [8.563, 4.352, 5.453], [5.415, 9.886, 14.284], [5.712, 1.647, 7.837], [3.373, 8.057, 10.559], [5.797, 2.002, 6.266], [7.913, 0.106, 14.685], [2.737, 7.598, 8.066], [9.898, 2.016, 5.757], [8.172, 3.128, 22.787], [9.646, 10.127, 24.172], [6.566, 10.211, 18.864], [9.647, 3.127, 24.172], [1.808, 8.377, 23.069], [9.224, 9.728, 19.28], [0.441, 4.875, 24.54], [2.921, 6.627, 22.784], [3.87, 6.683, 18.913], [5.642, 6.629, 22.59], [8.5, 1.378, 24.6], [3.249, 4.877, 24.598], [8.17, 6.63, 22.788], [6.74, 3.122, 18.905], [5.392, 3.143, 20.484], [2.694, 8.323, 19.165], [0.441, 8.378, 24.542], [2.49, 8.562, 17.169], [5.641, 10.127, 22.591], [0.247, 10.316, 20.49], [6.745, 4.877, 20.917], [0.208, 6.459, 20.515], [0.395, 3.126, 22.584], [5.69, 1.376, 24.547], [2.924, 3.127, 22.784], [8.501, 8.379, 24.601], [4.395, 3.126, 24.174], [6.778, 1.374, 20.886], [7.059, 1.378, 23.076], [3.248, 1.378, 24.597], [1.222, 8.408, 20.771], [9.456, 1.419, 20.584], [7.06, 4.878, 23.074], [3.422, 1.389, 17.014], [5.281, 6.63, 20.492], [7.698, 8.35, 19.064], [0.392, 10.126, 22.585], [6.182, 4.639, 14.905], [0.393, 6.628, 22.585], [8.502, 4.88, 24.6], [5.294, 10.143, 20.499], [7.057, 8.378, 23.077], [1.81, 4.875, 23.069], [1.466, 3.133, 18.84], [2.794, 4.881, 19.151], [2.852, 1.43, 18.958], [9.265, 3.152, 18.77], [4.392, 10.126, 24.175], [6.731, 8.405, 20.91], [7.996, 8.43, 17.11], [1.525, 4.822, 20.894], [8.006, 4.922, 19.224], [1.809, 1.377, 23.068], [9.646, 6.628, 24.172], [6.56, 6.578, 18.893], [5.69, 4.876, 24.544], [2.868, 4.848, 17.098], [4.393, 6.626, 24.174], [5.645, 3.126, 22.59], [7.999, 1.415, 19.151], [6.326, 1.56, 16.176], [4.222, 4.882, 20.687], [3.248, 8.377, 24.596], [1.363, 6.51, 18.902], [0.441, 1.378, 24.54], [4.713, 7.38, 15.907], [3.871, 10.041, 18.955], [1.524, 1.416, 20.89], [0.157, 3.108, 20.407], [2.92, 10.127, 22.785], [8.169, 10.128, 22.788], [5.689, 8.377, 24.549], [1.692, 5.116, 14.566], [8.292, 5.203, 17.271], [8.667, 0.899, 17.153], [7.792, 4.142, 13.262], [4.159, 8.374, 20.747], [4.849, 3.403, 16.508], [0.444, 7.083, 16.156], [4.068, 3.216, 18.857], [7.118, 8.974, 12.469], [9.217, 8.294, 14.527], [2.729, 6.676, 16.117], [9.541, 8.421, 12.199], [4.229, 1.412, 20.568], [9.085, 6.949, 19.49], [10.215, 4.129, 16.526], [10.194, 9.396, 16.887], [4.751, 9.872, 16.559], [6.974, 6.781, 15.629], [1.29, 10.397, 18.775], [9.509, 4.791, 20.651]]}, "structure_after_r2SCAN": {"cell_angstrom": [10.5, 10.5, 30.0], "elements": "O O O Si O Si Si Si Si O O O Si O O Si O O Si O Si O O Si O Si O Si O Si O O O O O Si O O Si O Si O O O O O O Si O O O O O O O Si O Si Si Si Si O Si O O O O O Si O O O O Hf O Hf Hf O O O O O O O O O Hf Hf O O O Hf O Hf O O O O Hf O Hf O O O Hf O Hf Hf O O O O Hf Hf Hf O Hf Hf O Hf O O O Hf Hf Hf O O O Hf O Hf O O O O O O O O Hf O O O O O O Ac O Ac O O O O Lu Lu O O Ac Ac Ac Ac O O", "tags": "10100111100101111100001100001000111111010101001000010001111010110101010022122122122221112121112222212211211121221221111211112212122111212111122211111111111111111111", "positions_angstrom": [[0.796, 4.285, 10.355], [8.64, 5.703, 7.68], [1.959, 9.77, 9.323], [5.654, 4.928, 6.87], [6.681, 10.021, 8.979], [5.443, 0.467, 8.924], [9.81, 7.127, 14.662], [3.63, 6.631, 11.127], [1.835, 4.936, 9.356], [6.353, 4.644, 8.316], [8.553, 8.902, 7.561], [8.965, 5.768, 14.676], [1.719, 0.686, 8.661], [8.415, 1.487, 10.675], [7.671, 6.686, 12.379], [9.879, 0.663, 10.655], [4.332, 9.798, 8.637], [8.362, 2.911, 15.166], [2.967, 1.622, 6.091], [2.766, 3.223, 5.78], [8.082, 9.222, 9.059], [2.188, 3.916, 8.149], [7.505, 7.96, 10.054], [1.177, 5.818, 13.105], [8.873, 7.211, 5.532], [7.969, 4.474, 8.526], [9.904, 9.843, 5.52], [2.728, 4.519, 6.734], [10.185, 10.476, 12.067], [0.227, 0.651, 6.061], [0.451, 7.987, 6.902], [4.494, 1.259, 5.598], [10.408, 4.949, 12.434], [9.363, 9.78, 9.84], [8.7, 4.666, 10.014], [3.17, 8.764, 9.098], [3.235, 5.509, 9.996], [5.246, 6.875, 11.479], [8.563, 2.838, 6.138], [0.731, 1.332, 9.916], [8.208, 5.837, 6.109], [5.504, 1.173, 10.363], [2.876, 1.287, 7.686], [6.619, 3.337, 11.266], [8.455, 3.114, 7.752], [5.592, 3.574, 6.004], [0.414, 7.288, 13.403], [9.53, 8.482, 6.348], [0.432, 0.506, 7.677], [6.58, 5.996, 6.062], [1.726, 0.815, 5.399], [2.579, 6.242, 12.318], [4.114, 5.325, 6.995], [0.811, 6.047, 8.688], [7.326, 1.817, 5.723], [6.739, 7.63, 11.493], [6.64, 1.143, 12.672], [7.551, 1.605, 15.685], [6.791, 10.259, 13.521], [1.43, 6.865, 7.436], [6.827, 1.783, 11.164], [1.761, 5.754, 6.285], [10.044, 5.28, 10.8], [10.125, 6.869, 10.801], [8.563, 4.352, 5.453], [5.609, 9.597, 14.344], [5.712, 1.647, 7.837], [3.342, 8.104, 10.544], [5.797, 2.002, 6.266], [7.896, 0.313, 14.679], [2.737, 7.598, 8.066], [9.898, 2.016, 5.757], [7.578, 3.446, 22.693], [9.051, 10.445, 24.078], [6.049, 10.523, 18.752], [9.053, 3.445, 24.078], [1.214, 8.695, 22.974], [8.708, 9.995, 19.213], [-0.153, 5.193, 24.445], [2.327, 6.945, 22.69], [3.324, 7.001, 18.827], [5.048, 6.947, 22.496], [7.906, 1.696, 24.506], [2.655, 5.195, 24.504], [7.576, 6.948, 22.694], [6.193, 3.418, 18.765], [4.867, 3.45, 20.374], [2.154, 8.664, 19.056], [-0.154, 8.696, 24.448], [1.985, 8.872, 17.06], [5.047, 10.445, 22.497], [-0.281, 10.617, 20.38], [6.205, 5.176, 20.83], [-0.325, 6.775, 20.412], [-0.199, 3.444, 22.49], [5.095, 1.694, 24.453], [2.329, 3.445, 22.689], [7.907, 8.697, 24.506], [3.801, 3.444, 24.08], [6.234, 1.7, 20.798], [6.464, 1.696, 22.982], [2.654, 1.696, 24.503], [0.692, 8.716, 20.699], [8.924, 1.713, 20.49], [6.466, 5.196, 22.98], [2.97, 1.69, 16.925], [4.734, 6.956, 20.384], [7.176, 8.664, 18.948], [-0.202, 10.444, 22.491], [5.776, 4.876, 14.781], [-0.201, 6.946, 22.491], [7.908, 5.198, 24.505], [4.766, 10.447, 20.386], [6.462, 8.696, 22.983], [1.216, 5.193, 22.974], [0.926, 3.424, 18.74], [2.28, 5.177, 19.089], [2.355, 1.721, 18.831], [8.723, 3.46, 18.719], [3.798, 10.444, 24.081], [6.179, 8.732, 20.814], [7.49, 8.727, 17.004], [0.986, 5.127, 20.819], [7.492, 5.264, 19.122], [1.215, 1.695, 22.974], [9.052, 6.946, 24.077], [6.024, 6.892, 18.814], [5.096, 5.194, 24.45], [2.404, 5.09, 17.076], [3.799, 6.944, 24.08], [5.05, 3.444, 22.496], [7.485, 1.73, 19.056], [5.949, 1.737, 15.888], [3.696, 5.2, 20.61], [2.654, 8.695, 24.502], [0.825, 6.801, 18.806], [-0.154, 1.696, 24.445], [4.273, 7.655, 15.925], [3.389, 10.331, 18.823], [0.978, 1.731, 20.814], [-0.382, 3.406, 20.312], [2.326, 10.445, 22.69], [7.575, 10.446, 22.693], [5.094, 8.695, 24.455], [1.554, 5.315, 14.564], [7.886, 5.564, 17.22], [8.23, 1.217, 17.136], [7.483, 4.294, 13.218], [3.603, 8.7, 20.655], [4.462, 3.672, 16.432], [0.05, 7.262, 16.08], [3.535, 3.513, 18.804], [7.104, 9.129, 12.272], [8.926, 8.432, 14.36], [2.317, 6.923, 16.115], [9.461, 8.452, 12.049], [3.694, 1.701, 20.465], [8.526, 7.267, 19.464], [9.872, 4.416, 16.558], [9.699, 9.642, 16.686], [4.345, 10.105, 16.45], [6.531, 7.094, 15.423], [0.804, 10.674, 18.7], [8.988, 5.104, 20.551]]}, "run_times": ["melt and quench of 2 cells with the learned potential PET-MAD, 64 runs (164 atoms): 3,224 to 7,169 s each on 4 vCPUs (AMD EPYC, Intel Xeon).", "r²SCAN relaxation, 128 runs (164 atoms): 343 to 2,541 s each on 16 vCPUs (AMD EPYC, Intel Xeon).", "HSE06 single point, 4 runs (164 atoms): 760 to 2,092 s each on 16 vCPUs (AMD EPYC, Intel Xeon)."]}